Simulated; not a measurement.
{"formula": "Na3CuH4", "space_group": "Pmn2_1", "property": "effective masses", "method": {"name": "r²SCAN without spin–orbit coupling or phonons, as the bare bands' conductivity masses, averaged over each edge's carriers at 300 K", "program": "The DFT code and BoltzTraP2 26.3.1", "known_error": "In our tests against HSE06 with spin–orbit coupling, r²SCAN's mean masses were 8% off for the electrons of 12 semiconductors and 13% off for the holes of nine, which were mostly too light."}, "notes": ["A carrier's mass is the harmonic mean over directions.", "The distance to the next band is the least at one k-point, among the states within 0.1 eV of the edge.", "Coordinates of k are in the reciprocal axes of the conventional cell.", "The remaining notes are on the crystal's structure and ground state.", "The gap in r²SCAN is typically 20 to 30% too narrow, by our tests."], "structure": {"cell": {"a": 6.771, "b": 5.904, "c": 5.4}, "sites": [["Na", "2a", 0, 0.1153, 0], ["Na", "4b", 0.2431, 0.3259, 0.498], ["Cu", "2a", 0, 0.8092, 0.4933], ["H", "2a", 0, 0.078, 0.5726], ["H", "2a", 0, 0.7895, 0.1943], ["H", "4b", 0.2057, 0.6933, 0.5875]], "relaxed_in": "r²SCAN", "starting_structure": "a calculated one from the Alexandria database"}, "values": {"electron_mass_mₑ": 0.71, "electron_masses_by_direction_mₑ": {"along c": 0.5, "along a": 0.63, "along b": 1.6}, "electron_density_of_states_mass_mₑ": 1.1, "effective_density_of_conduction_states_at_300_K_per_cm3": 2.9e+19, "conduction_bottom_at": "near k = (0, 0.14, 0)", "distance_to_the_next_conduction_band_eV": 0.51, "hole_mass_mₑ": 1.6, "hole_masses_by_direction_mₑ": {"along c": 0.65, "along a": 4.2, "along b": 6.8}, "hole_density_of_states_mass_mₑ": 2.5, "effective_density_of_valence_states_at_300_K_per_cm3": 1e+20, "valence_top_at": "Γ", "distance_to_the_next_valence_band_eV": 0.17}, "ground_state": {"method": "r²SCAN", "program": "dft", "energy_above_hull_meV_per_atom": 40, "magnetic_order": "none"}, "run_times": {"this_property": ["r²SCAN single point with band energies, 2 runs (16 atoms, 48 k-points): 15 s (bands at 1 k-point) and 29 s (bands at 54 k-points) on 4 vCPUs (Intel Xeon).", "r²SCAN single point with band energies, 5 runs (16 atoms, 48 k-points): from 9 s (bands at 62 k-points) to 27 s (bands at 255 k-points) on 16 vCPUs (Intel Xeon), summing to 92 s.", "BoltzTraP2, band interpolation and Boltzmann transport (16 atoms, 6 bands, 573 irreducible k-points): 13 s on 4 vCPUs (AMD EPYC).", "Together these used 28 vCPU-minutes."]}}